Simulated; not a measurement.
{"formula": "C8H6AgF6N4P", "space_group": "Fdd2", "property": "effective masses", "method": {"name": "r²SCAN+rVV10 without spin–orbit coupling or phonons, as the bare bands' conductivity masses, averaged over each edge's carriers at 300 K", "program": "The DFT code and BoltzTraP2 26.3.1"}, "notes": ["A carrier's mass is the harmonic mean over directions.", "The distance to the next band is the least at one k-point, among the states within 0.1 eV of the edge.", "Coordinates of k are in the reciprocal axes of the conventional cell.", "The remaining notes are on the crystal's structure and ground state.", "r²SCAN+rVV10 puts Cu's and Ag's filled d levels too high, so such a compound's gap is typically 0.6 to 1.1 eV too narrow, and can close."], "caution": "Some of these results are doubtful; see the notes after them.", "values": {"electron_mass_mₑ": 4.6, "electron_masses_by_direction_mₑ": {"along b": 2.6, "along c": 6.0, "along a": 10}, "electron_density_of_states_mass_mₑ": 6.7, "effective_density_of_conduction_states_at_300_K_per_cm3": 4.3e+20, "conduction_bottom_at": "near k = (0, 0, 0.27)", "distance_to_the_next_conduction_band_eV": 0.07, "hole_mass_mₑ": 6.6, "hole_masses_by_direction_mₑ": {"along a": 3.7, "along c": 7.2, "along b": 21}, "hole_density_of_states_mass_mₑ": 11, "effective_density_of_valence_states_at_300_K_per_cm3": 9.3e+20, "valence_top_at": "near k = (0.31, 0, 0)", "distance_to_the_next_valence_band_eV": 0.0}, "structure": {"cell": {"a": 9.018, "b": 17.513, "c": 14.215}, "sites": [["Ag", "8a", 0, 0, 0.0133], ["C", "16b", 0.0526, 0.2349, 0.629], ["C", "16b", 0.0715, 0.0198, 0.3419], ["C", "16b", 0.0815, 0.1568, 0.1047], ["C", "16b", 0.0864, 0.0955, 0.3143], ["P", "8a", 0, 0, 0.6215], ["N", "16b", 0.0331, 0.3819, 0.5693], ["N", "16b", 0.0758, 0.2281, 0.1366], ["H", "16b", -0.0076, 0.1281, 0.2887], ["H", "16b", 0.0567, 0.1773, 0.6563], ["H", "16b", 0.0633, 0.3771, 0.3593], ["F", "16b", 0.0164, 0.0646, 0.7016], ["F", "16b", 0.0154, 0.065, 0.5409], ["F", "16b", 0.0714, 0.2385, 0.8709]], "relaxed_in": "r²SCAN+rVV10", "starting_structure": "a measured one from the Crystallography Open Database"}, "ground_state": {"method": "r²SCAN+rVV10", "program": "dft", "energy_above_hull_meV_per_atom": 208, "magnetic_order": "none"}, "notes_on_the_results": {"notes": ["HSE06 puts the conduction bottom near k = (0.31, 0, 0), so the electrons' masses may differ from these.", "The remaining notes are on the crystal's structure and ground state.", "Its volume ends 8% smaller and its cell's c ends 8% shorter than in the measured structure from which it began."], "on_the_method": {"known_error": "We have no test on bands as narrow as its electrons' and holes', whose masses depend strongly on the functional, and whose real carriers often hop as small polarons."}}, "run_times": {"this_property": ["r²SCAN+rVV10 single point with band energies, 6 runs (52 atoms, 16 k-points): from 11 s (bands at 2 k-points) to 2.2 min (bands at 320 k-points) on 16 vCPUs (AMD EPYC), summing to 7.0 min.", "BoltzTraP2, band interpolation and Boltzmann transport (52 atoms, 10 bands, 230 irreducible k-points): 3 s on 4 vCPUs (AMD EPYC).", "Together these used 1.9 vCPU-hours."]}}